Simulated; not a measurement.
{"material": "amorphous Hf₄₁Al₃₁Sr₂₈ oxide", "family": "amorphous high-κ oxides", "design": {"base": "Hf", "second": "Al", "second_percent": 31, "third": "Sr", "third_percent": 28, "fourth": null, "fourth_percent": 0, "nitrogen": 0}, "nominal_atomic_percent": {"Al": 12.09, "Hf": 15.98, "O": 61.01, "Sr": 10.92}, "method": "One cell of this glass, which learned potentials quenched from the melt and DFT then relaxed. One cell's values scatter about the glass's. Springs kept the hot anions from pairing. So fast a quench leaves more disorder than a real glass has, and the composition may really crystallise or unmix. VASP then calculated the cells in r²SCAN+rVV10 at one k-point, without spin. A cell counts as relaxed if no force is over 0.15 eV/Å. A learned potential proposes how the ions follow a strain or a field, and directions in which it slides are pinned. That can leave one cell's modulus a fifth too high. The moduli are Voigt's averages, an upper bound. Neighbours are counted within 1.32 times the cation's usual distance to its three nearest anions, and their means are over the cations. The mean bond length averages each kind of bond's median. The formation energy is from the elements' crystals and molecules, whose runs had their own cutoff and k-meshes, with no correction. The electrons' responses are plain r²SCAN's. The spectrum is of independent electrons on a finer mesh, with the empty bands raised by HSE06's shift. Tauc's line is fitted where α is 30,000 to 200,000 per cm, and no gap is given where it ends well below the cells' lowest transitions. The index is at 633 nm, from ε∞ in a finite field, with that spectrum's dispersion.", "check_against_measurements": {"summary": "Against measurements on dense films and bulk glasses of oxides and oxynitrides, this method's mean error, and its root-mean-square error in a change, were: density 1% low and 5% (45 cases); Young's modulus 18% low and 21% (29 cases); index 1% high and 3% (34 cases); dielectric constant κ 3% low and 37% (76 cases); Tauc gap 13% low and 23% (31 cases, and 1 with no value). Over amorphous materials of all sorts, they were 1% high and 2% for 50 bond lengths, and 1% high and 13% for 53 coordination numbers. No formation energy or thermal conductivity was compared.", "properties": {"density": {"bar": "met", "least_change_taken_as_resolved": "12%"}, "Young's modulus": {"bar": "missed, with an error in a change of 21% (23% among films), against a bar of 11% and 64% for predicting no change", "least_change_taken_as_resolved": "26%"}, "refractive index": {"bar": "missed, with an error in a change of 4.1% among films, against a bar of 3.5% and 19% for predicting no change", "least_change_taken_as_resolved": "7%"}, "dielectric constant κ": {"bar": "missed, with an error in a change of 37% (45% among films), against a bar of 15% and 90% for predicting no change", "least_change_taken_as_resolved": "57%"}, "Tauc gap": {"bar": "missed, with an error in a change of 23%, against a bar of 9% and 39% for predicting no change", "least_change_taken_as_resolved": "26%"}, "mean bond length": {"bar": "missed, with an error in a change of 2.7% among films, against a bar of 2% and 22% for predicting no change", "least_change_taken_as_resolved": "4%"}, "mean coordination number": {"bar": "missed, with an error in a change of 13% (15% among films), against a bar of 10% and 69% for predicting no change", "least_change_taken_as_resolved": "17%"}}}, "atoms_in_the_cell": {"Al": 12, "Hf": 16, "O": 61, "Sr": 11}, "density_g_per_cm3": 6.09, "youngs_modulus_gpa": 93.87, "mean_coordination": 5.59, "mean_bond_length_angstrom": 2.163, "formation_energy_ev_per_atom": -3.473, "static_dielectric_constant": 14.127, "refractive_index": 1.845, "tauc_gap_ev": 5.4, "bulk_modulus_gpa": 83.29, "shear_modulus_gpa": 35.769, "electronic_dielectric_constant": 3.32, "hse06_gap_between_levels_at_gamma_ev": 5.066, "failures": [], "structure_from_the_learned_potential": {"cubic_cell_side_angstrom": 11.201, "positions_angstrom": {"Al": [[10.39, 0.347, 3.736], [7.039, 7.471, 2.051], [0.352, 7.457, 7.677], [5.867, 1.856, 2.213], [1.338, 9.873, 9.088], [6.46, 3.805, 10.027], [9.853, 8.682, 2.694], [9.237, 3.17, 10.643], [3.649, 2.276, 11.047], [2.348, 5.536, 6.55], [2.223, 1.527, 2.782], [8.73, 2.83, 2.434]], "Hf": [[9.346, 8.915, 9.256], [3.421, 4.076, 3.791], [1.906, 9.706, 3.174], [10.055, 9.188, 5.945], [6.948, 9.767, 7.184], [3.047, 8.866, 6.176], [7.236, 10.327, 3.974], [5.51, 5.122, 1.364], [6.64, 4.656, 4.618], [6.24, 1.882, 7.127], [3.947, 4.622, 9.201], [3.513, 10.764, 0.6], [9.328, 5.841, 0.49], [4.381, 0.269, 4.804], [9.795, 1.013, 8.352], [4.392, 10.898, 8.627]], "O": [[6.556, 8.939, 2.829], [9.24, 10.57, 10.333], [7.389, 4.85, 0.37], [9.765, 4.726, 9.969], [4.944, 3.705, 11.077], [8.257, 4.079, 3.52], [2.244, 8.086, 4.276], [2.661, 9.984, 7.956], [2.891, 4.239, 7.579], [3.268, 6.293, 9.938], [0.744, 0.39, 2.898], [7.809, 5.154, 6.08], [6.507, 6.067, 2.995], [7.458, 8.462, 8.698], [3.594, 5.383, 2.163], [5.857, 0.515, 3.357], [2.012, 4.969, 4.936], [2.577, 3.491, 10.24], [0.721, 5.834, 7.297], [3.294, 0.0, 2.712], [9.149, 10.337, 3.063], [5.796, 7.103, 0.853], [4.87, 10.005, 10.506], [0.259, 9.002, 2.054], [2.419, 10.639, 5.068], [9.203, 7.297, 10.389], [2.317, 1.508, 0.921], [0.461, 8.326, 9.243], [5.377, 3.483, 2.724], [6.472, 0.04, 5.74], [9.037, 10.311, 7.6], [3.515, 0.941, 9.881], [4.258, 0.854, 6.84], [3.349, 2.006, 4.255], [6.391, 0.126, 8.456], [4.7, 5.229, 4.828], [9.655, 1.859, 3.562], [4.901, 1.246, 0.84], [7.716, 2.585, 10.099], [9.812, 7.741, 7.48], [7.942, 9.128, 5.481], [3.194, 7.034, 6.774], [0.819, 8.7, 6.523], [10.64, 11.004, 5.359], [3.085, 8.979, 1.669], [0.279, 11.109, 8.568], [7.529, 1.791, 1.691], [1.864, 10.081, 10.752], [8.222, 1.88, 7.384], [10.209, 8.073, 4.298], [9.716, 3.494, 1.112], [6.298, 2.834, 5.425], [10.426, 2.031, 10.043], [4.634, 9.435, 4.919], [1.716, 3.24, 2.864], [8.786, 7.514, 1.854], [5.505, 3.002, 8.613], [5.978, 5.38, 9.265], [5.043, 9.175, 7.559], [11.182, 5.999, 1.23], [10.882, 2.263, 7.25]], "Sr": [[0.642, 3.871, 8.704], [9.26, 3.143, 5.619], [11.19, 0.222, 0.378], [1.669, 7.569, 0.193], [8.16, 5.991, 8.214], [1.607, 0.973, 6.656], [7.033, 0.328, 10.901], [0.985, 3.84, 0.836], [5.275, 7.69, 9.738], [0.582, 6.349, 3.684], [4.447, 7.481, 3.443]]}}, "structure_relaxed_by_dft": {"cubic_cell_side_angstrom": 11.176, "positions_angstrom": {"Al": [[10.357, 0.346, 3.735], [7.016, 7.459, 2.027], [0.359, 7.436, 7.666], [5.863, 1.855, 2.201], [1.326, 9.855, 9.08], [6.46, 3.783, 10.015], [9.827, 8.661, 2.684], [9.222, 3.162, 10.631], [3.637, 2.262, 11.021], [2.352, 5.514, 6.534], [2.214, 1.528, 2.789], [8.714, 2.831, 2.436]], "Hf": [[9.334, 8.889, 9.234], [3.421, 4.067, 3.779], [1.895, 9.685, 3.186], [10.034, 9.162, 5.939], [6.932, 9.751, 7.167], [3.054, 8.84, 6.178], [7.214, 10.304, 3.966], [5.484, 5.115, 1.34], [6.629, 4.661, 4.603], [6.229, 1.881, 7.093], [3.947, 4.591, 9.167], [3.507, 10.735, 0.607], [9.301, 5.823, 0.499], [4.376, 0.273, 4.791], [9.748, 1.012, 8.358], [4.378, 10.879, 8.603]], "O": [[6.545, 8.939, 2.781], [9.218, 10.57, 10.293], [7.372, 4.801, 0.339], [9.756, 4.718, 9.951], [4.93, 3.68, 11.051], [8.243, 4.092, 3.502], [2.237, 8.056, 4.276], [2.653, 9.953, 7.959], [2.882, 4.199, 7.547], [3.253, 6.263, 9.918], [0.743, 0.399, 2.912], [7.808, 5.15, 6.069], [6.485, 6.058, 2.97], [7.437, 8.445, 8.678], [3.578, 5.373, 2.135], [5.854, 0.523, 3.345], [2.007, 4.952, 4.925], [2.573, 3.469, 10.208], [0.718, 5.814, 7.265], [3.289, 0.004, 2.726], [9.123, 10.317, 3.052], [5.791, 7.08, 0.817], [4.865, 9.975, 10.487], [0.257, 9.001, 2.054], [2.424, 10.599, 5.074], [9.17, 7.283, 10.375], [2.314, 1.502, 0.931], [0.446, 8.31, 9.234], [5.368, 3.478, 2.715], [6.462, 0.058, 5.728], [9.016, 10.286, 7.579], [3.493, 0.927, 9.865], [4.249, 0.858, 6.83], [3.33, 2.006, 4.26], [6.383, 0.13, 8.434], [4.684, 5.247, 4.81], [9.614, 1.856, 3.578], [4.89, 1.241, 0.839], [7.723, 2.554, 10.038], [9.791, 7.723, 7.469], [7.925, 9.108, 5.466], [3.197, 7.007, 6.79], [0.826, 8.68, 6.516], [10.631, 10.97, 5.349], [3.082, 8.959, 1.683], [0.258, 11.076, 8.548], [7.522, 1.802, 1.666], [1.848, 10.063, 10.744], [8.208, 1.868, 7.324], [10.187, 8.055, 4.286], [9.705, 3.498, 1.123], [6.247, 2.838, 5.392], [10.422, 2.033, 10.04], [4.649, 9.417, 4.897], [1.712, 3.244, 2.857], [8.764, 7.487, 1.849], [5.487, 2.98, 8.601], [5.962, 5.357, 9.24], [5.02, 9.161, 7.528], [11.153, 5.997, 1.236], [10.853, 2.257, 7.256]], "Sr": [[0.636, 3.865, 8.69], [9.284, 3.181, 5.617], [11.162, 0.232, 0.391], [1.679, 7.548, 0.219], [8.135, 5.98, 8.211], [1.598, 0.976, 6.643], [7.007, 0.308, 10.867], [1.001, 3.85, 0.826], [5.244, 7.673, 9.678], [0.553, 6.302, 3.693], [4.426, 7.471, 3.416]]}}, "run_times": ["melt and quench on the learned potential PET-MAD-S 1.6 (with VASP's single points, to correct its pressure), 6 runs (100 atoms): 7,415 to 8,962 s each on 4 vCPUs (AMD EPYC).", "r²SCAN+rVV10 relaxation in VASP, 6 runs (100 atoms): 320 to 1,343 s each on 16 vCPUs (AMD EPYC).", "r²SCAN response to a field in VASP, 4 runs (100 atoms): 1,174 to 1,886 s each on 16 vCPUs (AMD EPYC, Intel Xeon).", "r²SCAN+rVV10 force constants in VASP, 4 runs (100 atoms): 588 to 1,326 s each on 16 vCPUs (AMD EPYC, Intel Xeon).", "r²SCAN+rVV10 elastic constants in VASP, 6 runs (100 atoms): 1,047 to 1,628 s each on 16 vCPUs (AMD EPYC, Intel Xeon).", "HSE06 levels in VASP, 4 runs (100 atoms): 258 to 465 s each on 16 vCPUs (AMD EPYC, Intel Xeon).", "r²SCAN optical spectrum in VASP, 4 runs (100 atoms): 560 to 910 s each on 16 vCPUs (AMD EPYC, Intel Xeon)."]}